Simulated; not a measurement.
{"formula": "MgHgS2", "space_group": "P3m1", "property": "point defect", "of": {"defect": "interstitial Hg"}, "method": {"name": "HSE06 supercell at one k-point, with the atoms held where r²SCAN left them after a search in PBEsol, and corrected for its size", "program": "VASP 6.6.1, with our DFT code for the band gap and the permittivities, and pydefect 0.10.1 for the correction"}, "notes": ["Charges from +2 to 0 were calculated, in a supercell of 48 atoms whose images lie 10.6 Å apart. There, at one mean-value k-point, away from Γ, VASP relaxed seven defect structures with PBEsol, and then, with r²SCAN, the best at each charge that the defect held. A relaxation stops, often at its first step in the second functional, once it is predicted to gain under 4 meV more in the first or 8 meV in the second, and that gain is counted. One that runs out of steps may have up to 50 meV left. The size correction (after Kumagai and Oba) uses a static permittivity of 10.0 to 12.1 by axis.", "Only its likeliest places were calculated, so a lower one may have been missed. Only the nearest neighbours are listed, so longer bonds may be left out."], "caution": "Some of these results are doubtful; see the notes after them.", "structure": {"cell": {"a": 4.108, "c": 6.66}, "sites": [["Mg", "1a", 0, 0, 0], ["Hg", "1b", "1/3", "2/3", 0.4892], ["S", "1a", 0, 0, 0.6309], ["S", "1b", "1/3", "2/3", 0.105]], "relaxed_in": "r²SCAN", "starting_structure": "a calculated one from the Open Quantum Materials Database"}, "values": {"host_band_gap_eV": 1.73, "stable_charges": [2, 0], "further_charges_may_be_stable": true, "transition_levels": [{"charges": "+2/0", "above_valence_band_eV": 1.48, "below_conduction_band_eV": 0.25}]}, "ground_state": {"method": "r²SCAN", "program": "our DFT code", "energy_above_hull_meV_per_atom": 40, "magnetic_order": "none"}, "notes_on_the_results": {"notes": ["VASP then ran HSE06 on four of the defect's structures and on the perfect cell, with the atoms held. Those are the states that were stable in r²SCAN or might become so, and the hybrid hasn't tested any other charge. The valence-band top is the perfect cell's highest level, moved by r²SCAN's step from its k-point to the true top, and the gap of 1.7 eV is HSE06's by our DFT code. These values leave out spin–orbit coupling, which narrows the ground state's gap by 0.03 eV.", "As the Fermi level rises through the gap, the defect's charge goes from +2 to 0. (+2/0) lies 1.48 eV above the valence-band top and 0.25 eV below the conduction-band bottom. It takes more than one electron at once (negative U), and there the charge +1 lies 0.18 eV higher by a hydrogen-like estimate. No negative state was found to be stable in the gap.", "Counting from the valence-band top, the study from r²SCAN's energies, in the same gap, has (+2/0) at 1.41 eV.", "At a charge of +2, it has 2 S at 2.34 Å, and one Hg atom has moved 1.2 Å away from it. At a charge of 0, it has 3 Mg at 2.75 Å, 6 S at 2.83 to 3.27 Å and 3 Hg at 3.18 Å.", "No run was made at a negative charge, since the search stops where PBEsol shows no level of the defect's own for more electrons, so such a state isn't ruled out.", "The remaining notes are on the crystal's structure and ground state.", "Another structure of this formula, one from Alexandria in space group Pna2_1, lies 5 meV per atom below the crystal.", "Without spin–orbit coupling, a narrow gap in r²SCAN of a compound of Sb, Te, Hg or Tl can be too wide as well as too narrow."], "on_the_method": {"known_error": "This sort of defect wasn't checked systematically, but donors' levels deeper than 0.1 eV were 0.3 eV from measured ones on average, and anion vacancies' 0.5 eV."}}, "run_times": {"this_property": ["Our DFT code, r²SCAN single point (4 atoms, 144 k-points): 5 s on 4 vCPUs (Intel Xeon).", "Our DFT code, HSE06 single point (4 atoms, 196 k-points): 22 s on 16 vCPUs (Intel Xeon).", "Our DFT code, r²SCAN single point with band energies (4 atoms, 240 k-points, bands at 4 k-points): 5 s on 4 vCPUs (Intel Xeon).", "Our DFT code, r²SCAN DFPT Γ-point phonons, permittivity and Born charges with their ground state (4 atoms, 288 k-points, 1,125-point k-mesh for the density and further k-points of its own for the field's response): 25 s on 16 vCPUs (AMD EPYC).", "pydefect, finite-size charge corrections, 14 runs: 2 to 4 s each on 4 vCPUs, summing to 35 s.", "Its runs, timed or not, include those on the perfect crystal, and the semilocal search for the defect's structures."]}}